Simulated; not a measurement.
{"formula": "HfIrPdGa", "space_group": "I-4m2", "property": "plasma frequency and Fermi velocity", "method": {"name": "r²SCAN", "program": "The DFT code and BoltzTraP2 26.3.1", "known_error": "In our tests on 28 metals, its plasma frequencies missed the measured ones by 13% in the median and were mostly too high, most of all in the magnets Fe and FeSn, at 1.7 and 2.6 times the measured."}, "notes": ["BoltzTraP2 interpolated the bands from 1881 irreducible k-points. The sums over the Fermi surface are at 300 K, without spin–orbit coupling. The plasma frequency is Drude's, unscreened. All electrons are taken to have one mean free path λ, which isn't calculated. Correlations that make electrons heavier are left out."], "structure": {"cell": {"a": 4.096, "c": 7.508}, "sites": [["Hf", "2a", 0, 0, 0], ["Ir", "2c", 0, 0.5, 0.25], ["Pd", "2d", 0, 0.5, 0.75], ["Ga", "2b", 0, 0, 0.5]], "relaxed_in": "r²SCAN", "starting_structure": "a calculated one from the Alexandria database"}, "values": {"plasma_frequency_eV": 1.71, "rms_fermi_velocity_1e5_m_per_s": 3.39, "resistivity_times_mean_free_path_1e-16_ohm_m2": 65.3, "lowest_plasma_frequency_eV": 1.61, "highest_plasma_frequency_eV": 1.88, "resistivity_times_mean_free_path_along_best_axis_1e-16_ohm_m2": 47.3, "resistivity_times_mean_free_path_along_worst_axis_1e-16_ohm_m2": 80.7}, "ground_state": {"method": "r²SCAN", "program": "dft", "energy_above_hull_meV_per_atom": 55, "magnetic_order": "none"}, "notes_on_the_results": {"notes": ["The plasma frequency is 1.61 eV in the ab plane and 1.88 along c, with a root mean square of 1.71. On their own k-mesh, these sums have 0.15 states per eV and atom at the Fermi level.", "The resistivity times λ is 80.7 × 10⁻¹⁶ Ω m² in the ab plane and 47.3 along c, with a harmonic mean of 65.3."]}, "run_times": {"this_property": ["r²SCAN single point with band energies, 6 runs (4 atoms, 800 k-points): from 12 s (bands at 301 k-points) to 69 s (bands at 725 k-points) on 4 vCPUs, summing to 4.2 min.", "r²SCAN single point with band energies (4 atoms, 800 k-points, bands at 1,881 k-points): 35 s on 16 vCPUs (Intel Xeon).", "BoltzTraP2, band interpolation and Boltzmann transport, 4 runs (4 atoms): from 6 s (5 bands, 114 irreducible k-points) to 33 s (5 bands, 1,881 irreducible k-points) on 4 vCPUs (AMD EPYC), summing to 56 s.", "Together these used 30 vCPU-minutes."]}}